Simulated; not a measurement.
{"formula": "Y7Sn3C2", "space_group": "I4/mmm", "property": "orbital make-up of the electronic states", "method": {"name": "r²SCAN, with Löwdin's projections of the states", "program": "our DFT code", "known_error": "In our tests on 61 crystals, our DFT code and VASP agreed within 0.05 eV on a centre and 1 point on a share nine times in ten, but another choice of orbitals often changes a share by 10 to 60% of itself, and typically moves a centre by 0.1 eV, or by 0.3 for an early metal's d and 0.7 for a metal's p."}, "notes": ["Our DFT code projects the states on free atoms' orbitals, made orthogonal by Löwdin's method, and our own script averages over energy, so counts and shares are approximate.", "A shell's centre is the mean energy of the middle 80% of its filled states, over all its element's atoms, and its marks are the means around their 10% and 90% points. Its count includes its share of the bonds, so a formally empty shell has one too.", "Energies are from the Fermi level, and states are counted down to −17 eV. A shell may have gaps between its marks, so its centre is a mean and needn't be a level. Weight in a distant band can pull a mark far out, and the centre too.", "Densities of states are of both spins, and are converged to about 5%, except beside narrow peaks and in dips. Those at the Fermi level are averaged over about 0.1 eV, so beside a steep edge they take in its tail.", "The rest of the states lies in shells that aren't named, such as most elements' outer s, or in no orbital, as between the atoms. Most metals' empty p shells aren't projected on, so their neighbours' counts and shares take in part of that weight.", "The d shell of Y is wide enough to take in part of the neighbours' states, so its weight in the filled states and at the Fermi level can be too high.", "These states are calculated without spin–orbit coupling, which would split Sn 5p."], "structure": {"cell": {"a": 4.845, "c": 25.549}, "sites": [["Y", "2a", 0, 0, 0], ["Y", "4e", 0, 0, 0.195], ["Y", "8g", 0, 0.5, 0.0958], ["Sn", "2b", 0, 0, 0.5], ["Sn", "4e", 0, 0, 0.3188], ["C", "4e", 0, 0, 0.097]], "relaxed_in": "r²SCAN", "starting_structure": "a calculated one from the Alexandria database"}, "values": {"filled_shells": {"Y 4d": {"electrons_per_atom": 1.9, "centre_eV": null, "lower_mark_eV": null, "upper_mark_eV": -0.9}, "Sn 5s": {"electrons_per_atom": 1.4, "centre_eV": -7.59, "lower_mark_eV": -8.0, "upper_mark_eV": -6.5}, "Sn 5p": {"electrons_per_atom": 3.3, "centre_eV": -2.18, "lower_mark_eV": -3.6, "upper_mark_eV": -1.4}, "C 2p": {"electrons_per_atom": 3.3, "centre_eV": -2.53, "lower_mark_eV": -3.8, "upper_mark_eV": -1.5}}, "states_at_the_fermi_level_per_eV_per_atom": 0.37, "mean_states_per_eV_per_atom_in_ranges_from_the_fermi_level": {"−1.5 to 0 eV": 0.27, "−0.3 to 0 eV": 0.25, "0 to 0.3 eV": 0.44, "0 to 1.5 eV": 0.74}, "shares_at_the_fermi_level_percent": {"Y 4d": 88, "Sn 5p": 5, "C 2p": 2, "Sn 5s": 1, "the rest": 4}, "states_at_the_fermi_level_per_eV_per_atom_of_its_element": {"Y 4d": 0.56, "Sn 5s": 0.008, "Sn 5p": 0.08, "C 2p": 0.041}}, "ground_state": {"method": "r²SCAN", "program": "our DFT code", "energy_above_hull_meV_per_atom": 0, "magnetic_order": "none"}, "notes_on_the_results": {"notes": ["Part of Y 4d lies far down, among the s bands, which pull its lower mark down to −7.2 eV, and can pull its centre too, which comes out at −2.58 eV, so neither is given as a value.", "Within 1.5 eV of the Fermi level the density of states, per eV and atom and averaged over about 0.1 eV, is highest (1.36) at the lower end of that range. Within 1.5 eV of the Fermi level it is lowest (0.046) at −0.50 eV."]}, "run_times": {"this_property": ["Our DFT code, r²SCAN single point with density of states (12 atoms, 8×8×8 k-mesh, 14×14×14 k-mesh for the density of states): 32 s on 16 vCPUs (AMD EPYC)."]}}